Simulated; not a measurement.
{"formula": "CuSi2P3", "space_group": "Cc", "property": "point defect", "of": {"defect": "Mg on Cu's site"}, "method": {"name": "r²SCAN supercell at one k-point, searched from several starting structures in PBEsol, corrected for its size, and set against HSE06's band edges", "program": "VASP 6.6.1, with our DFT code for the band edges and the permittivity, and pydefect 0.10.1 for the correction", "known_error": "Twenty donors' levels were 0.15 eV from measured ones on average, but the seven deeper than 0.1 eV were 0.4 off and the worst 1.4; formation energies were 0.5 eV off for Schottky and Frenkel pairs, nearly all in halides, and a like calculation of neutral oxygen vacancies was 0.8 eV off."}, "notes": ["Only the nearest neighbours are listed, so longer bonds may be left out."], "caution": "Some of these results are doubtful; see the notes after them.", "structure": {"cell": {"a": 6.383, "b": 11.104, "c": 6.389, "beta": 109.06}, "sites": [["Cu", "4a", 0, 0.0859, 0], ["Si", "4a", 0.0054, 0.249, 0.497], ["Si", "4a", 0.4834, 0.0824, 0.4958], ["P", "4a", 0.1176, 0.0832, 0.3729], ["P", "4a", 0.1245, 0.2526, 0.8769], ["P", "4a", 0.1267, 0.4183, 0.374]], "relaxed_in": "r²SCAN", "starting_structure": "a calculated one from the Alexandria database"}, "values": {"host_band_gap_eV": 0.98, "stable_charges": [1, 0], "further_charges_may_be_stable": true, "transition_levels": [{"charges": "+1/0", "above_valence_band_eV": 0.95, "below_conduction_band_eV": 0.03, "kind": "shallow donor"}], "formation_energy_with_fermi_level_at_valence_band_top_eV": {"+1": 0.18, "0": 1.13}, "formation_energy_with_fermi_level_in_mid_gap_eV": 0.68, "growth_for_these_energies": {"favours_the_defect": "most", "chemical_potentials_from_elements_at_0_K_eV": {"Mg": -1.38, "Cu": -0.56}, "in_equilibrium_with": ["solid SiP from the Materials Project", "solid MgSiP₂ from the Materials Project"]}}, "ground_state": {"method": "r²SCAN", "program": "our DFT code", "energy_above_hull_meV_per_atom": 0, "magnetic_order": "none"}, "notes_on_the_results": {"notes": ["Charges from +1 to −1 were calculated, in a supercell of 48 atoms whose images lie 9.8 Å apart. There, at one mean-value k-point, away from Γ, VASP relaxed ten defect structures with PBEsol, and then, with r²SCAN, the best at each charge that the defect held. A relaxation stops, often at its first step in the second functional, once it is predicted to gain under 4 meV more in the first or 8 meV in the second, and that gain is counted. One that runs out of steps may have up to 50 meV left. The size correction (after Kumagai and Oba) uses a static permittivity of 12.4 to 13.1 by axis, from our DFT code's perturbation theory with r²SCAN. That functional gives this crystal a direct gap of only 0.52 eV, so the permittivity is a rough one, from a coarse k-mesh that avoids the points of high symmetry.", "Aligned by the mean electrostatic potential, HSE06's valence-band top lies 0.39 eV below r²SCAN's, and its conduction-band bottom 0.06 eV above r²SCAN's, whose gap is 0.52 eV with the supercell's settings. Unless it is said below, a deep level stays put while those edges move, so its depth changes by that edge's shift.", "The level (+1/0) is shallow: no deeper state of its electron was found by a search that began in PBEsol, and a hydrogen-like model with a calculated band mass of 0.38 free-electron masses binds it by roughly 0.032 eV.", "At a charge of +1, it has 4 P at 2.41 to 2.46 Å, where Cu had 4 P at 2.26 Å.", "At a charge of −1 the extra electrons spread widely from each of the search's usual starting structures that settled in PBEsol, whose conduction band lies too low. So four distorted starting structures were relaxed again at a k-point where that band lies 0.37 eV higher. None gave a settled structure with those electrons localised in the gap. A DX centre isn't ruled out.", "The remaining notes are on the crystal's structure and ground state.", "At its size, the gap in r²SCAN is typically 20 to 40% too narrow, by our tests, and can be under half the real one."]}, "run_times": {"this_property": ["Our DFT code, r²SCAN single point (12 atoms, 36 k-points): 8 s on 4 vCPUs (AMD EPYC).", "Our DFT code, HSE06 single point with band energies (12 atoms, 80 k-points, bands at 4 k-points): 1.9 min on 16 vCPUs (AMD EPYC).", "Our DFT code, r²SCAN single point with band energies (12 atoms, 100 k-points, bands at 4 k-points): 13 s on 4 vCPUs (AMD EPYC).", "Our DFT code, r²SCAN DFPT permittivity and Born charges with their ground state (12 atoms, 36 k-points): 66 s on 16 vCPUs (AMD EPYC).", "Our DFT code, r²SCAN DFPT Γ-point phonons with their ground state (12 atoms, 36 k-points): 7.7 min on 16 vCPUs (AMD EPYC).", "pydefect, finite-size charge corrections, 9 runs: 2 to 3 s each on 4 vCPUs (AMD EPYC), summing to 19 s.", "Its runs, timed or not, include those on the perfect crystal, and any on an element, but not those behind its hull of competing phases."]}}